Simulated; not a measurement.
{"material": "amorphous La₀.₈Al₀.₂O₁.₅ on Ge", "family": "amorphous insulators on silicon, germanium and other cubic channels", "design": {"channel": "Ge", "host": "La", "guest": "Al", "share": 0.2, "nitrogen": 0}, "what": "band alignment of amorphous La₀.₈Al₀.₂O₁.₅ and Ge(001), as the mean of 10 stacks", "method": "A stack is periodic, with two abrupt interfaces on Ge(001), and has no native oxide, interlayer, hydrogen or fixed charge. The insulator has just enough extra anions to take the electrons of the faces' cut bonds. The insulator was melted and quenched between the faces by the learned potential PET-MAD, with every mass set to 25 u, under restraints that keep the channel whole, its back bonds free of anions, the anions apart and the film unpolarised. Then r²SCAN relaxed it for up to about eight steps at one k-point, with the channel's inner planes held, and lined up the two sides by the potentials at their atoms. The insulator's edges are medians over 6 cells of the glass alone, which PET-MAD quenched and r²SCAN relaxed. They are from PBE0 with 1/ε∞ of exact exchange, in one snapshot of PET-MAD's zero-point and 300 K vibrations. The channel's edges are HSE06's at r²SCAN's lattice, with the valence edge raised as spin–orbit coupling raises r²SCAN's. The code is our DFT code, but for the channel's lattice and spin–orbit shift and the glass's ε∞, which are VASP's. The optical permittivity is from r²SCAN in VASP.", "check_against_measurements": {"summary": "This method failed its check, against internal photoemission from one group on 12 channels and photoemission from seven groups on silicon. Between channels, a change in the insulator's conduction edge over the channel's valence edge was 0.68 eV off (root mean square), where 0.5 was allowed and predicting no change gives 0.70. A change of insulator was 0.69 eV off for electrons, against 0.64, and 0.87 for holes, against 0.92. Without silica, both were about twice as far off as predicting no change. Against internal photoemission, the conduction edges of insulators other than silica lay 0.5 eV too low on silicon, on average, and 0.5 eV too high on germanium. Barriers for holes were 0.7 eV too high on average, and Al₂O₃'s and HfO₂'s on silicon 0.9 to 2.3 eV too high. Nine of the alloy channels weren't compared, SiGe among them. The channel's gap, which the barrier for electrons subtracts, is unchecked, as are the density, the permittivity and the bonds.", "properties": {}}, "caveats": ["The potential feels no long-range field, and it sets where the ions near the interface end up, and so the interface's dipole. Melting eight pairs again in r²SCAN moved their mean barriers by up to 0.7 eV, and the standard errors leave that out.", "A stack has a gap if r²SCAN gives it over 0.3 eV at its one k-point. The others are averaged in, and the mean is unsound if they are the majority.", "By our own rule, a cell is partly crystallised if its cations' strongest Bragg peak is over half a perfect crystal's. Glassy ones have 0.15 to 0.4 of it, and some lie between.", "The hybrid's gaps of these glasses can miss those of real films by about 2 eV either way. Silica's is 9.9 eV against a measured 8.9 (Afanas'ev and Stesmans, 2000)."], "against_photoemission": "This very pair wasn't compared. In the check's Hf₂La₂O₇ on Ge, the insulator's conduction edge over the channel's valence edge is 0.71 eV above one group's measured value, and the barrier for holes is 0.65 eV below what follows from that group's gap of the insulator. This design may miss by another amount.", "percent_of_stacks_with_a_gap": 70.0, "channel_gap_ev": 0.618, "values": {"electron_barrier_ev": 2.79, "hole_barrier_ev": 2.079, "insulator_gap_ev": 5.487, "density_g_cm3": 5.614, "optical_permittivity": 3.909}, "standard_errors_of_sampling": {"electron_barrier_ev": 0.144, "hole_barrier_ev": 0.137, "insulator_gap_ev": 0.088, "density_g_cm3": 0.035, "optical_permittivity": 0.026}, "standard_deviation_between_stacks_ev": 0.405, "with_the_glass_edges_from": {"r2scan": {"electron_barrier_ev": 2.168, "hole_barrier_ev": 1.106}, "hse06": {"electron_barrier_ev": 2.503, "hole_barrier_ev": 1.787}, "dielectric_dependent_pbe0_at_rest": {"electron_barrier_ev": 2.875, "hole_barrier_ev": 2.202}}, "partly_crystallised_but_counted_with_the_rest": {"stacks": "0 of 10", "cells_of_the_glass": "0 of 6"}, "definitions": "The barrier for holes is the channel's valence edge less the insulator's, and that for electrons is the insulator's conduction edge less the channel's. By our own rule, the glass's valence edge passes over one filled level for every 20 anions, which in oxides usually puts it 0.2 to 0.7 eV under the highest, and with nitrogen can put it further. Its conduction edge passes over up to as many empty levels that are spread over fewer than ten atoms.", "run_times": ["r²SCAN and HSE06 on the channel's crystal in our DFT code (8 atoms): 44 s on 16 vCPUs (Intel Xeon).", "melt, quench and vibrations of the glass with PET-MAD, 6 runs (100 atoms): 1,351 to 2,062 s each on 4 vCPUs (AMD EPYC).", "r²SCAN relaxation of the glass in our DFT code, 6 runs (100 atoms): 191 to 629 s each on 16 vCPUs (AMD EPYC, Intel Xeon).", "levels of the glass in our DFT code, once with HSE06 and twice with dielectric-dependent PBE0, 6 runs (100 atoms): 270 to 634 s each on 16 vCPUs (AMD EPYC, Intel Xeon).", "melt and quench of the insulator on the channel with PET-MAD, 10 runs (219 atoms): 540 to 3,823 s each on 16 vCPUs (AMD EPYC, Intel Xeon).", "r²SCAN relaxation of the stack in our DFT code, 10 runs (219 atoms): 347 to 895 s each on 16 vCPUs (AMD EPYC, Intel Xeon)."]}